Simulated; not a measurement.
{"formula": "YFe2", "space_group": "Fd-3m", "property": "relaxed structure and ground state", "method": {"name": "r²SCANh", "program": "dft", "in_general": "The crystal is relaxed with density functional theory in a plane-wave PAW code, using r²SCANh, a hybrid of r²SCAN with a tenth of exact exchange, with spin. DFT starts from a learned potential's guess (PET-MAD or PET-OMat) where that lies near the starting structure, and from the starting structure too where the guess goes far. A few collinear magnetic orders are tried wherever a moment survives, and the relaxation keeps the starting symmetry unless such an order lowers it. All this is at 0 K, for perfectly ordered crystals, without zero-point energy, spin–orbit coupling, a Hubbard U or long-range dispersion forces. Here r²SCAN relaxes each crystal first and searches its magnetic orders. r²SCANh then relaxes it again on a coarser k-mesh, and its energy is corrected to the usual mesh by the change that r²SCAN shows between the two. That leaves an error of about 2 meV per atom in an insulator, and up to 20 in a metal. Where both functionals give a crystal no moments and a gap of over 0.15 eV, and r²SCAN shows that the coarser mesh displaces its structure, that is corrected in the same way.", "caveats": ["In a magnetic alloy or element, r²SCANh has several states of the d orbitals, and one of lower symmetry may lie below this one. In our tests in HSE06 one did in four of eight such metals, by 0.04 to 0.21 eV per atom. Opposed spins can themselves lower the symmetry and reach such a state, so the difference between the two orders may be off by as much."]}, "notes": ["In a magnetic alloy or element, r²SCANh has several states of the d orbitals, and one of lower symmetry may lie below this one. In our tests in HSE06 one did in four of eight such metals, by 0.04 to 0.21 eV per atom. Opposed spins can themselves lower the symmetry and reach such a state, so the difference between the two orders may be off by as much.", "r²SCANh began from r²SCAN's result, and ran on a coarser k-mesh. Its energy is corrected to the usual mesh by the change that r²SCAN shows between the two, which in a metal leaves it uncertain by 5 to 20 meV per atom."], "values": {"volume_Å3_per_atom": 17.43, "density_g_per_cm3": 6.37, "formation_energy_eV_per_atom": 0.1, "band_gap_eV": 0.0, "magnetic_order": "ferrimagnetic", "net_spin_moment_μB_per_formula_unit": 3.82, "largest_atomic_spin_moment_μB": 2.9}, "structure": {"origin_choice": 2, "cell": {"a": 7.479}, "sites": [["Y", "8a", 0.125, 0.125, 0.125], ["Fe", "16d", 0.5, 0.5, 0.5]], "relaxed_in": "r²SCANh", "starting_structure": "a calculated one from the Materials Project", "before_relaxation": {"space_group": "Fd-3m", "origin_choice": 2, "cell": {"a": 7.349}, "sites": [["Y", "8a", 0.125, 0.125, 0.125], ["Fe", "16d", 0.5, 0.5, 0.5]]}}, "notes_on_the_results": {"notes": ["Relaxed YFe₂: space group Fd-3m, 6 atoms in the primitive cell, 17.43 Å³ per atom, 6.37 g/cm³", "Neighbours: Y has 12 Fe at 3.10 Å and 4 Y at 3.24 Å. Fe has 6 Fe at 2.64 Å and 6 Y at 3.10 Å [icosahedron].", "Formation energy: 0.100 eV per atom, from hcp Y (space group P6_3/mmc, ferromagnetic in the lowest state that our search found in r²SCANh, unlike the real metal; the moments lower it by about 75 meV per atom) and ferromagnetic bcc Fe (space group Im-3m).", "Magnetism: ferrimagnetic, with a net moment of 3.82 μB per formula unit (μ₀M = 0.851 T). The moments within atomic spheres, whose radii are about 0.4 of each atom's shortest bond and so grow with it, are Y −0.69, Fe 2.90 μB. r²SCAN searched the magnetic orders from seven collinear starts, and its best whose large Fe spins aren't parallel was then relaxed in r²SCANh too. In r²SCANh that lies 60 meV per Fe above the ferrimagnet that is given here, give or take 30 on these k-meshes. In r²SCAN itself, the best order whose large Fe spins aren't parallel lies 81 meV per Fe above the state whose large Fe spins are parallel.", "r²SCAN had relaxed the crystal to 16.62 Å³ per atom.", "Band gap (r²SCANh): none, so it is a metal."]}, "run_times": {"this_calculation": ["r²SCAN single point, 2 runs (6 atoms, spin-polarised): 6 s (7×7×7 k-mesh, light settings) and 7 s (5×5×5 k-mesh) on 4 vCPUs.", "r²SCAN relaxation, 2 runs (spin-polarised): 8 s (6 atoms, 432 k-points, 6 steps) and 39 s (12 atoms, 196 k-points, 7 steps) on 4 vCPUs (AMD EPYC 9R45).", "r²SCAN relaxation (12 atoms, 245 k-points, spin-polarised, 6 steps): 30 s on 16 vCPUs (Intel Xeon).", "r²SCAN single point, 13 runs: from 4 s (6 atoms, 7×7×7 k-mesh, light settings) to 64 s (12 atoms, 500 k-points, spin-polarised) on 4 vCPUs, summing to 3.4 min.", "r²SCAN single point (12 atoms, 500 k-points, spin-polarised): 58 s on 16 vCPUs (Intel Xeon).", "r²SCANh single point, 4 runs (spin-polarised): from 42 s (6 atoms, 128 k-points) to 9.3 min (12 atoms, 64 k-points) on 16 vCPUs (AMD EPYC), summing to 18 min.", "r²SCANh relaxation, 2 runs (spin-polarised): 2.1 min (6 atoms, 128 k-points, 4 steps) and 22 min (12 atoms, 64 k-points, 6 steps) on 16 vCPUs (Intel Xeon).", "Together these used 12 vCPU-hours."]}}